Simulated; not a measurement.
{"formula": "C8H18I4Si2", "space_group": "P-1", "property": "electric field gradients and quadrupole couplings", "method": {"name": "r²SCAN+rVV10", "program": "dft", "known_error": "In our tests on 74 crystals, 83 quadrupole couplings of various elements lay typically 10% from the measured ones, and within 25% four times in five, though small ones can be far off."}, "notes": ["The gradients are for atoms at rest. Vzz is the tensor's principal value of largest size. A coupling is the size of eQVzz/h, for the isotope's tabulated quadrupole moment Q (Stone, IAEA, INDC(NDS)-0833, 2021). A site's number counts its element's sites in the structure's order.", "Spin–orbit coupling is left out, which can move the gradients at and beside I. In our tests it moved some heavy elements' by next to nothing, and Bi's in Bi₂Se₃ by over half.", "Our tests had no ²H. Where water or a CH₃, NH₃ or NH₄ group turns, a measured coupling is an average, and can be far smaller.", "The remaining notes are on the crystal's structure and ground state.", "In a crystal of molecules, the gap in r²SCAN+rVV10 was typically 35 to 45% narrower than by G₀W₀ in our tests."], "structure": {"cell": {"a": 7.658, "b": 7.988, "c": 8.704, "alpha": 100.56, "beta": 106.51, "gamma": 115.08}, "sites": [["Si", "2i", 0.023, 0.0567, 0.1438], ["C", "2i", 0.0768, 0.3168, 0.2451], ["C", "2i", 0.1252, 0.3578, 0.4357], ["C", "2i", 0.1147, 0.6634, 0.8407], ["C", "2i", 0.2682, 0.4659, 0.2245], ["H", "2i", 0.0084, 0.7428, 0.5426], ["H", "2i", 0.0777, 0.5129, 0.7788], ["H", "2i", 0.1527, 0.6881, 0.9765], ["H", "2i", 0.1615, 0.5086, 0.4941], ["H", "2i", 0.2617, 0.3465, 0.5022], ["H", "2i", 0.2555, 0.7653, 0.828], ["H", "2i", 0.235, 0.4515, 0.0907], ["H", "2i", 0.3085, 0.615, 0.2945], ["H", "2i", 0.4066, 0.451, 0.2761], ["I", "2i", 0.2945, 0.181, 0.8321], ["I", "2i", 0.3287, 0.0329, 0.3101]], "relaxed_in": "r²SCAN+rVV10", "starting_structure": "a measured one from the Crystallography Open Database"}, "values": {"sites": {"Si": {"Vzz_1e21_V_per_m2": -7.5, "asymmetry": 0.39}, "C1": {"Vzz_1e21_V_per_m2": 0.23, "asymmetry": 0.35}, "C2": {"Vzz_1e21_V_per_m2": 0.93, "asymmetry": 0.17}, "C3": {"Vzz_1e21_V_per_m2": 1.0, "asymmetry": 0.12}, "C4": {"Vzz_1e21_V_per_m2": 0.89, "asymmetry": 0.11}, "H1": {"Vzz_1e21_V_per_m2": 2.76, "asymmetry": 0.03, "isotope": "2H", "quadrupole_coupling_size_MHz": 0.19, "highest_NQR_line_MHz": 0.144}, "H2": {"Vzz_1e21_V_per_m2": 2.73, "asymmetry": 0.03, "isotope": "2H", "quadrupole_coupling_size_MHz": 0.188, "highest_NQR_line_MHz": 0.143}, "H3": {"Vzz_1e21_V_per_m2": 2.78, "asymmetry": 0.04, "isotope": "2H", "quadrupole_coupling_size_MHz": 0.192, "highest_NQR_line_MHz": 0.146}, "H4": {"Vzz_1e21_V_per_m2": 2.76, "asymmetry": 0.03, "isotope": "2H", "quadrupole_coupling_size_MHz": 0.19, "highest_NQR_line_MHz": 0.144}, "H5": {"Vzz_1e21_V_per_m2": 2.79, "asymmetry": 0.03, "isotope": "2H", "quadrupole_coupling_size_MHz": 0.193, "highest_NQR_line_MHz": 0.146}, "H6": {"Vzz_1e21_V_per_m2": 2.76, "asymmetry": 0.03, "isotope": "2H", "quadrupole_coupling_size_MHz": 0.191, "highest_NQR_line_MHz": 0.145}, "H7": {"Vzz_1e21_V_per_m2": 2.78, "asymmetry": 0.04, "isotope": "2H", "quadrupole_coupling_size_MHz": 0.192, "highest_NQR_line_MHz": 0.146}, "H8": {"Vzz_1e21_V_per_m2": 2.73, "asymmetry": 0.04, "isotope": "2H", "quadrupole_coupling_size_MHz": 0.189, "highest_NQR_line_MHz": 0.143}, "H9": {"Vzz_1e21_V_per_m2": 2.76, "asymmetry": 0.04, "isotope": "2H", "quadrupole_coupling_size_MHz": 0.191, "highest_NQR_line_MHz": 0.145}, "I1": {"Vzz_1e21_V_per_m2": 70.3, "asymmetry": 0.03, "Vzz_axis": "towards a neighbouring Si", "isotope": "127I", "quadrupole_coupling_size_MHz": 1169, "highest_NQR_line_MHz": 351}, "I2": {"Vzz_1e21_V_per_m2": 68.7, "asymmetry": 0.06, "Vzz_axis": "towards a neighbouring Si", "isotope": "127I", "quadrupole_coupling_size_MHz": 1142, "highest_NQR_line_MHz": 343}}}, "ground_state": {"method": "r²SCAN+rVV10", "program": "dft", "energy_above_hull_meV_per_atom": 42, "magnetic_order": "none"}, "notes_on_the_results": {"notes": ["By Löwdin's projections, I1's p orbital along the axis of Vzz holds 1.37 electrons, and the two across it 1.91 each on average; I2's p orbital along the axis of Vzz holds 1.39 electrons, and the two across it 1.91 each on average. These counts move charge from anions to cations, so they compare only between sites with like neighbours, and to about 0.03 electron. In our tests such counts followed large changes of a gradient, but not always those of about 10%."]}, "run_times": {"this_property": ["r²SCAN+rVV10 single point with electric field gradients (32 atoms, 100 k-points): 16 s on 16 vCPUs (AMD EPYC).", "r²SCAN+rVV10 single point (32 atoms, 100 k-points): 23 s on 16 vCPUs (AMD EPYC).", "Together these used 10 vCPU-minutes."]}}